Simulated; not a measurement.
{"formula": "MnPS", "space_group": "P2_1/c", "property": "magnetic moments under pressure", "method": {"name": "r²SCAN, from cells of slightly less and more volume with the shape and atoms relaxed, at 0 K", "program": "dft", "known_error": "In our tests of r²SCAN on three strongly magnetic metals, the net moment's fall with pressure was within 12% of the measured one in two of them, but three times too small in YFe₂, and in 29 crystals whose d ln m/d ln V was 1 or more, another meta-GGA found no magnetic order in half, and typically differed by a factor of two in the rest."}, "notes": ["r²SCAN can give V, Cr or Mn moments that are too large, or that the real metal lacks, and may then make it far too soft. In one test, on ten metals in which a third or more of the atoms were of those elements and had at least 1 μB, three bulk moduli were 24 to 43% below the measured ones, and the rest within 18%.", "The remaining notes are on the crystal's structure and ground state.", "r²SCAN can give a metal moments that are too large, or that the real one lacks, and can choose the wrong order."], "caution": "The crystal's structure or ground state is in some doubt; see the notes after the results.", "structure": {"cell": {"a": 5.818, "b": 5.666, "c": 5.722, "beta": 108.22}, "sites": [["Mn", "4e", 0.248, -0.0045, 0.2432], ["P", "4e", 0.3573, 0.6211, 0.1624], ["S", "4e", 0.1515, 0.1227, 0.8259]], "relaxed_in": "r²SCAN", "starting_structure": "a calculated one from the Alexandria database"}, "values": {"log_moment_slope_with_log_volume": 1.22, "hydrostatic_bulk_modulus_GPa": 105}, "ground_state": {"method": "r²SCAN", "program": "dft", "energy_above_hull_meV_per_atom": 248, "magnetic_order": "antiferromagnetic"}, "notes_on_the_results": {"notes": ["With 2% less and more volume (steps of 0.02 in ln V), and the shape and atoms relaxed, in the same magnetic order, the pressure changes by +2.15 and −2.04 GPa, which is a bulk modulus of 105 GPa. Each 1% of volume changes a by 0.30%, b by 0.24% and c by 0.34%, and the angles too.", "The integral of the spin density's size, which is 0.90 μB per atom, changes by −2.44% when squeezed and by +2.44% when stretched, so d ln m/d ln V is 1.22.", "The remaining notes are on the crystal's structure and ground state.", "Another structure of this formula, one built by analogy with a form of CoPS, in space group P2_13, lies 34 meV per atom below the crystal.", "The ground state's bands, in r²SCAN, touch or overlap only slightly, and that functional can close a real gap."]}, "run_times": {"this_property": ["r²SCAN relaxation in a fixed cell, 7 runs (24 atoms, 252 k-points, spin-polarised): from 39 s (2 steps) to 79 s (3 steps) on 16 vCPUs (AMD EPYC), summing to 7.7 min."]}}